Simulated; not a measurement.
{"formula": "CuB2O4", "space_group": "I-42d", "property": "relaxed structure and ground state", "method": {"name": "PBEsol", "program": "dft", "in_general": "The crystal is relaxed with density functional theory in a plane-wave PAW code, using PBEsol, a GGA functional, with spin. DFT starts from a learned potential's guess (PET-MAD or PET-OMat) where that lies near the starting structure, and from the starting structure too where the guess goes far. A few collinear magnetic orders are tried wherever a moment survives, and the relaxation keeps the starting symmetry unless such an order lowers it. All this is at 0 K, for perfectly ordered crystals, without zero-point energy, spin–orbit coupling, a Hubbard U or long-range dispersion forces."}, "structure": {"cell": {"a": 11.483, "c": 5.621}, "sites": [["Cu", "4a", 0, 0, 0], ["Cu", "8d", 0.418, 0.25, 0.125], ["B", "8d", 0.9995, 0.25, 0.125], ["B", "16e", 0.1475, 0.6849, 0.4474], ["O", "8d", 0.253, 0.25, 0.125], ["O", "8d", 0.5833, 0.25, 0.125], ["O", "16e", 0.07, 0.6584, 0.2438], ["O", "16e", 0.0738, 0.1878, 0.2986]], "relaxed_in": "PBEsol", "starting_structure": "a measured one from the Crystallography Open Database", "before_relaxation": {"space_group": "I-42d", "cell": {"a": 11.484, "c": 5.62}, "sites": [["Cu", "4a", 0, 0, 0], ["Cu", "8d", 0.4185, 0.25, 0.125], ["B", "8d", 0.9989, 0.25, 0.125], ["B", "16e", 0.1484, 0.6838, 0.4492], ["O", "8d", 0.2528, 0.25, 0.125], ["O", "8d", 0.5827, 0.25, 0.125], ["O", "16e", 0.0708, 0.659, 0.2481], ["O", "16e", 0.0745, 0.189, 0.2956]]}}, "values": {"volume_Å3_per_atom": 8.82, "density_g_per_cm3": 4.01, "formation_energy_eV_per_atom": -1.962, "band_gap_eV": 0.67, "least_direct_gap_eV": 0.69, "magnetic_order": "antiferromagnetic", "net_spin_moment_μB_per_formula_unit": 0.0, "largest_atomic_spin_moment_μB": 0.63}, "measured": ["Measured at an unlisted temperature: a = 11.484 Å and c = 5.620 Å (Martinez-Ripoll et al., Acta Crystallographica B, 1971; COD 9013890). The relaxed volume is the same. In the measured cell, the relaxed fractional coordinates put every atom within 0.03 Å of its measured place."], "notes_on_the_results": {"notes": ["Relaxed CuB₂O₄: space group I-42d, 42 atoms in the primitive cell, 8.82 Å³ per atom, 4.01 g/cm³", "Neighbours: Cu1 has 4 O at 1.99 Å [CuO₄ square]. Cu2 has 4 O (1 at 1.89, 1 at 1.90 and 2 at 1.97 Å) [CuO₄ square]. B1 and B2 have 4 O at 1.45 to 1.48 Å. O1, O2, O3 and O4 have 2 B at 1.45 to 1.48 Å (113 to 122° apart) and 1 Cu at 1.89 to 1.99 Å. The shortest Cu–Cu distance is 3.68 Å.", "Formation energy: −1.962 eV per atom, from fcc Cu (space group Fm-3m), α-rhombohedral B (space group R-3m) and O₂ molecules.", "Magnetism: undecided, since the lowest states are too close to rank with confidence. One has a net moment of 0.3 μB per formula unit, and the results here are for another, which is antiferromagnetic, with no net moment. Spins are opposed in half of the Cu1–Cu2 pairs at 3.68 Å and in all of the Cu2–Cu2 pairs at 4.50 Å. The spins form alternating (110) layers, 1.4 Å apart. The moments within atomic spheres, whose radii are about 0.4 of each atom's shortest bond and so grow with it, are Cu1 ±0.59, Cu2 ±0.63, O1 ±0.05, O2 ±0.06, O3 ±0.05, O4 ±0.07 μB.", "This is the lowest state found from 16 collinear starts. On the structure relaxed from parallel spins, rougher runs with fewer k-points give the states these energies in meV per Cu, by the share of pairs that are opposed: this order (half of Cu1–Cu2 at 3.68 Å, all of Cu2–Cu2 at 4.50 Å and none at 4.77 Å), −10.4; half of Cu1–Cu2 at 3.68 Å, half of Cu2–Cu2 at 4.50 Å and half at 4.77 Å, −10.1; half of Cu1–Cu2 at 3.68 Å, none of Cu2–Cu2 at 4.50 Å and none at 4.77 Å, −10.0; parallel, 0; all of Cu1–Cu2 at 3.68 Å, none of Cu2–Cu2 at 4.50 Å and none at 4.77 Å, +1.1. With the full k-points, and relaxed only where that promised a gain, this state lies 10.4 meV per Cu below parallel spins. Relaxing this order promised next to no gain, so its structure is the one to which the parallel start relaxed. The list leaves out further states, from −10.0 up. In the list, the state at 0 is a metal.", "Band gap (PBEsol): 0.67 eV, indirect, from the zone-boundary point k = (1, 0, 0) to the zone-boundary point k = (0.5, 0.5, 0). The least direct gap is 0.69 eV, at the zone-boundary point k = (1, 0, 0). Here k is in the reciprocal axes of the conventional cell."]}, "run_times": {"this_calculation": ["The learned potential PET-MAD, first guess at the structure, which DFT may not use (42 atoms): 10 s on 4 vCPUs (AMD EPYC).", "PBEsol single point, 7 runs (42 atoms): from 11 s (45 k-points, light settings) to 27 s (24 k-points, spin-polarised) on 4 vCPUs, summing to 2.2 min.", "PBEsol single point, 15 runs (spin-polarised): from 10 s (42 atoms, 45 k-points, light settings) to 2.1 min (84 atoms, 48 k-points, light settings) on 16 vCPUs, summing to 10 min.", "PBEsol relaxation (42 atoms, 160 k-points, spin-polarised, 5 steps): 1.9 min on 16 vCPUs (AMD EPYC).", "PBEsol single point with band energies, 2 runs (42 atoms, 160 k-points, spin-polarised): 64 s (bands at 27 k-points) and 1.7 min (bands at 110 k-points) on 16 vCPUs (AMD EPYC).", "Together these used 4.1 vCPU-hours."]}}